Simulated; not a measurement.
{"material": "amorphous SiO₂/largely crystalline HfO₂ with an oxide layer of In, at 3.6×10¹⁴ cations/cm²", "family": "thinner and thicker dipole layers between amorphous silica and largely crystalline hafnia", "design": {"dopant": "In", "codopant": null, "share": 50, "cations": 4}, "added_cations_1e14_per_cm2": {"In": 3.63}, "method": "Learned potentials made this structure. NEP89 quenched the two films, and PET-MAD relaxed them, and then, with every mass set to 25 u, melted the middle of the stack at 5000 K, held it at 3200 K for 4.5 ps, cooled it to 1400 K in 9 ps and then to 100 K, and relaxed it. r²SCAN at 500 eV (PAW, Γ point, dipole correction) then relaxed it for up to 12 steps, towards 0.12 eV/Å. Atoms tagged 0 stayed where the potentials put them, and those tagged 2 moved as one body. The undoped stacks' and crystalline oxides' values were calculated beforehand in the DFT code, with the same PAW files. A threshold shift is the vacuum step of a blank, which is the same stack with a layer of HfO₂, less this stack's. The blank's layer has as many cations as this one. What HSE06 adds to the blank is taken from a blank with eight. No cell was tested for whether bonds still join the silica to the hafnia.", "check_against_measurements": "At this dose the method failed its check. With La, Al and Y, mean shifts from the blank were 0.165 V off, where predicting no shift gives 0.166, though the three came out in the measured order. From the stack with no layer, which wasn't the check's zero, they were 0.05 V off. The measured values were interpolated or scaled from other doses, and the other elements and quantities are unchecked at this one. No measured shift was compared for In.", "limits": "There is no silicon channel, gate metal or fixed charge, and the layer was put at the interface by hand. The potentials have no explicit long-range electrostatics. PET-MAD's energies favour large dipoles more than r²SCAN's do, so it probably exaggerates differences between layers. The slab's free faces can set its gap. The melt's height is fixed by an assumed volume for each oxide, which the added thickness mostly repeats.", "note": "This is one small glass. Its step scatters from glass to glass by 0.6 to 1.2 V, depending on the layer, so only the mean of many is a prediction. A state's shares are as the DFT code divides it among the atoms, and another division would give other shares.", "zero_of_the_shifts": "The blank only adds HfO₂ to HfO₂, which should shift nothing, yet its vacuum step lies 0.21 ± 0.05 V from that of the stack with no layer, for an unknown cause. So the zero of these shifts is unsure by about that much, and those from the blank were mostly more negative than the measured ones. This layer's mean shift is negative from the blank and positive from the stack with no layer, so the calculation doesn't show which way it moves a threshold.", "threshold_shift_of_all_cells_V": {"mean": -0.152, "standard_error": 0.062, "cells": 127, "mean_from_the_stack_with_no_layer": 0.06}, "r2SCAN": {"vacuum_step_hafnia_less_silica_eV": -0.764, "slab_gap_eV": 3.175, "highest_filled_state_shares": {"Si": 0.0, "O": 0.94, "Hf": 0.05, "In": 0.0}, "lowest_empty_state_shares": {"Si": 0.06, "O": 0.55, "Hf": 0.02, "In": 0.37}, "threshold_shift_V": -1.06, "largest_force_left_eV_per_angstrom": 0.065, "dopants": {"In": {"effective_coordination_number": 4.74, "oxygen_bond_angstrom": 2.118, "share_of_its_oxygens_on_Si": 0.47, "share_of_its_oxygens_on_Hf": 0.65}}, "Si_O_Si_bridges": 42, "oxygens_on_one_Si": 12, "O_O_bonds": 0}, "structure_from_the_learned_potentials": {"cell_angstrom": [10.5, 10.5, 28.0], "elements": "Si O Si O O O O O O Si O O Si O O O Si O O O Si O O O Si O O O O O Si O Si Si Si Si Si Si O O O O O Si Si O O O Si O O Si O Si Si O O Si O Si O O O O Si O O O O O Si O O Hf O O O O O O O O Hf Hf O Hf O O Hf O O O O O O O O O Hf Hf Hf Hf Hf Hf Hf O Hf O O O O O Hf Hf Hf Hf O O O Hf O O O Hf O O O Hf O O O O O Hf Hf O O O O Hf O Hf O O O In O O In In O O In O", "tags": "0010100110000100011111110000010100001110001101101101011001100100011011102112212211121121212121122212121112211112112122112222112222121221121212211111111111", "positions_angstrom": [[4.132, 8.754, 5.972], [2.688, 8.373, 5.27], [0.03, 9.285, 12.315], [7.721, 10.191, 6.333], [9.625, 7.922, 11.931], [3.812, 10.216, 6.579], [1.936, 1.716, 6.09], [4.087, 2.647, 10.299], [5.293, 8.219, 14.442], [5.612, 3.394, 6.683], [0.353, 2.418, 8.18], [10.269, 0.332, 6.686], [8.254, 7.881, 8.507], [9.43, 2.486, 10.383], [8.756, 3.938, 7.942], [3.432, 5.638, 8.39], [9.342, 2.672, 8.773], [2.85, 0.143, 10.703], [4.234, 8.826, 12.125], [6.42, 3.964, 13.032], [3.017, 9.083, 11.118], [5.698, 4.826, 10.603], [7.858, 0.236, 10.699], [1.466, 6.215, 10.011], [0.407, 1.832, 6.642], [3.043, 1.366, 8.359], [9.001, 9.326, 8.49], [4.945, 4.82, 6.26], [0.233, 7.231, 5.591], [1.56, 8.666, 11.896], [9.237, 6.753, 6.03], [3.258, 8.074, 9.878], [8.638, 3.799, 6.315], [2.546, 6.866, 9.015], [3.883, 5.871, 6.835], [1.753, 7.31, 6.117], [1.832, 4.779, 14.13], [6.371, 0.857, 10.812], [5.232, 0.356, 9.756], [9.83, 2.774, 5.814], [2.514, 5.866, 5.94], [5.71, 3.415, 8.288], [4.969, 4.82, 15.564], [4.156, 3.424, 15.306], [7.04, 8.724, 6.114], [2.858, 10.184, 16.992], [5.059, 2.18, 14.831], [8.46, 1.379, 8.295], [5.494, 3.399, 9.886], [10.306, 0.087, 11.376], [4.424, 7.41, 6.86], [8.066, 7.47, 11.582], [5.634, 8.903, 5.309], [6.288, 5.238, 12.077], [9.079, 1.168, 11.29], [9.16, 6.843, 7.653], [8.917, 5.226, 5.602], [3.764, 1.128, 9.778], [7.931, 7.433, 9.986], [3.354, 1.25, 6.791], [6.888, 8.104, 7.635], [0.88, 1.589, 15.232], [7.098, 3.296, 6.018], [4.581, 2.198, 6.279], [8.854, 0.055, 7.445], [3.303, 3.015, 16.701], [5.882, 0.787, 12.347], [1.863, 7.658, 7.737], [7.773, 5.944, 12.032], [2.506, 6.3, 13.858], [5.442, 8.02, 12.868], [8.114, 7.74, 5.367], [9.13, 1.547, 22.676], [6.712, 8.528, 17.387], [8.167, 10.053, 17.022], [6.321, 1.544, 22.726], [9.131, 5.049, 22.674], [7.988, 6.831, 17.076], [1.391, 3.296, 20.914], [3.886, 8.545, 22.677], [7.973, 8.534, 19.069], [10.462, 5.166, 18.856], [1.501, 8.644, 17.573], [10.425, 10.294, 22.303], [0.607, 3.01, 17.771], [6.877, 1.385, 17.183], [3.881, 1.552, 22.672], [5.26, 6.403, 12.578], [7.758, 1.546, 21.203], [2.832, 1.562, 18.969], [3.922, 6.795, 20.717], [2.773, 4.9, 18.947], [9.137, 8.548, 22.677], [7.699, 1.482, 15.237], [2.81, 6.908, 16.954], [3.878, 5.049, 22.678], [6.32, 5.045, 22.727], [3.916, 3.303, 20.717], [6.613, 2.101, 13.62], [5.175, 6.796, 22.303], [6.7, 5.066, 17.264], [2.51, 5.047, 21.201], [9.312, 3.486, 18.55], [9.34, 6.837, 18.568], [1.41, 5.195, 17.451], [6.641, 3.296, 20.913], [10.428, 6.796, 22.298], [3.065, 3.709, 14.126], [5.654, 10.297, 16.967], [8.306, 1.559, 18.828], [5.334, 4.99, 18.746], [9.167, 3.295, 20.719], [4.324, 3.179, 18.615], [1.727, 1.523, 16.962], [7.758, 5.046, 21.203], [4.208, 10.312, 18.557], [9.17, 10.294, 20.719], [1.071, 5.047, 22.724], [2.735, 8.606, 19.095], [9.313, 10.15, 18.633], [1.071, 1.545, 22.73], [6.327, 8.548, 22.728], [6.644, 10.295, 20.911], [5.17, 3.296, 22.301], [5.548, 6.905, 16.887], [5.328, 8.603, 18.845], [6.646, 6.797, 20.916], [5.178, 10.294, 22.301], [1.394, 10.296, 20.914], [3.921, 10.293, 20.72], [0.352, 6.957, 17.139], [9.171, 6.798, 20.716], [0.404, 0.009, 17.494], [2.513, 8.547, 21.203], [2.507, 1.547, 21.204], [0.01, 8.534, 18.985], [5.43, 1.434, 18.884], [1.397, 6.798, 20.909], [8.296, 3.737, 16.917], [10.421, 3.295, 22.303], [7.951, 5.096, 19.061], [7.762, 8.546, 21.204], [1.078, 8.545, 22.726], [1.17, 4.7, 15.576], [8.658, 1.652, 12.789], [4.193, 6.77, 18.63], [6.923, 8.414, 12.258], [0.798, 4.674, 12.888], [1.287, 6.394, 11.976], [4.123, 6.738, 15.258], [6.651, 2.442, 10.498], [10.277, 9.609, 13.839], [9.622, 0.929, 14.6], [5.887, 3.134, 17.208]]}, "structure_after_r2SCAN": {"cell_angstrom": [10.5, 10.5, 28.0], "elements": "Si O Si O O O O O O Si O O Si O O O Si O O O Si O O O Si O O O O O Si O Si Si Si Si Si Si O O O O O Si Si O O O Si O O Si O Si Si O O Si O Si O O O O Si O O O O O Si O O Hf O O O O O O O O Hf Hf O Hf O O Hf O O O O O O O O O Hf Hf Hf Hf Hf Hf Hf O Hf O O O O O Hf Hf Hf Hf O O O Hf O O O Hf O O O Hf O O O O O Hf Hf O O O O Hf O Hf O O O In O O In In O O In O", "tags": "0010100110000100011111110000010100001110001101101101011001100100011011102112212211121121212121122212121112211112112122112222112222121221121212211111111111", "positions_angstrom": [[4.132, 8.754, 5.972], [2.688, 8.373, 5.27], [0.086, 9.316, 12.343], [7.721, 10.191, 6.333], [9.678, 7.935, 11.963], [3.812, 10.216, 6.579], [1.936, 1.716, 6.09], [4.1, 2.67, 10.299], [5.224, 8.231, 14.426], [5.612, 3.394, 6.683], [0.353, 2.418, 8.18], [10.269, 0.332, 6.686], [8.254, 7.881, 8.507], [9.441, 2.492, 10.381], [8.756, 3.938, 7.942], [3.432, 5.638, 8.39], [9.342, 2.672, 8.773], [2.867, 0.147, 10.686], [4.308, 8.88, 12.069], [6.402, 4.032, 13.019], [3.043, 9.091, 11.115], [5.744, 4.859, 10.568], [7.865, 0.259, 10.718], [1.429, 6.232, 9.978], [0.407, 1.832, 6.642], [3.043, 1.366, 8.359], [9.001, 9.326, 8.49], [4.945, 4.82, 6.26], [0.233, 7.231, 5.591], [1.6, 8.687, 11.917], [9.237, 6.753, 6.03], [3.261, 8.062, 9.883], [8.638, 3.799, 6.315], [2.546, 6.866, 9.015], [3.883, 5.871, 6.835], [1.753, 7.31, 6.117], [1.861, 4.674, 14.016], [6.383, 0.894, 10.835], [5.254, 0.395, 9.768], [9.83, 2.774, 5.814], [2.514, 5.866, 5.94], [5.71, 3.415, 8.288], [4.804, 4.903, 15.543], [4.121, 3.44, 15.304], [7.04, 8.724, 6.114], [2.462, 10.361, 16.898], [5.232, 2.262, 15.018], [8.46, 1.379, 8.295], [5.507, 3.421, 9.884], [10.32, 0.098, 11.385], [4.424, 7.41, 6.86], [8.109, 7.502, 11.608], [5.634, 8.903, 5.309], [6.317, 5.293, 12.042], [9.097, 1.179, 11.298], [9.16, 6.843, 7.653], [8.917, 5.226, 5.602], [3.776, 1.148, 9.78], [7.956, 7.481, 10.008], [3.354, 1.25, 6.791], [6.888, 8.104, 7.635], [0.871, 1.836, 15.049], [7.098, 3.296, 6.018], [4.581, 2.198, 6.279], [8.854, 0.055, 7.445], [3.232, 2.986, 16.637], [5.9, 0.861, 12.376], [1.863, 7.658, 7.737], [7.817, 5.965, 12.019], [2.507, 6.215, 13.68], [5.466, 8.055, 12.864], [8.114, 7.74, 5.367], [8.728, 1.741, 22.567], [6.314, 8.689, 17.316], [7.725, 10.196, 16.926], [5.919, 1.738, 22.617], [8.729, 5.243, 22.564], [7.631, 7.071, 16.992], [0.989, 3.49, 20.805], [3.485, 8.739, 22.568], [7.602, 8.744, 18.977], [10.101, 5.356, 18.768], [1.119, 8.827, 17.409], [10.024, 10.488, 22.194], [0.266, 3.227, 17.615], [6.443, 1.464, 16.939], [3.48, 1.746, 22.563], [5.295, 6.46, 12.512], [7.357, 1.74, 21.094], [2.473, 1.744, 18.878], [3.52, 6.989, 20.608], [2.388, 5.124, 18.81], [8.735, 8.741, 22.568], [7.738, 1.621, 15.228], [2.453, 7.128, 16.799], [3.476, 5.243, 22.568], [5.918, 5.239, 22.618], [3.514, 3.496, 20.608], [6.698, 2.193, 13.595], [4.774, 6.99, 22.194], [6.399, 5.29, 17.185], [2.108, 5.241, 21.092], [8.934, 3.698, 18.383], [8.986, 7.029, 18.471], [1.042, 5.379, 17.339], [6.24, 3.49, 20.804], [10.026, 6.99, 22.189], [3.107, 3.605, 14.036], [5.202, 10.398, 16.806], [7.975, 1.768, 18.611], [4.953, 5.181, 18.657], [8.766, 3.489, 20.61], [4.097, 3.324, 18.58], [1.44, 1.734, 16.899], [7.356, 5.24, 21.094], [3.811, 10.455, 18.461], [8.768, 10.488, 20.61], [0.67, 5.24, 22.615], [2.32, 8.784, 18.969], [8.915, 10.368, 18.497], [0.669, 1.739, 22.621], [5.926, 8.741, 22.619], [6.243, 10.489, 20.802], [4.769, 3.49, 22.192], [5.174, 7.053, 16.839], [4.935, 8.77, 18.775], [6.244, 6.991, 20.807], [4.776, 10.488, 22.192], [0.993, 10.49, 20.806], [3.519, 10.487, 20.611], [-0.024, 7.115, 16.999], [8.769, 6.991, 20.608], [-0.039, 0.24, 17.229], [2.112, 8.741, 21.094], [2.105, 1.74, 21.094], [-0.362, 8.761, 18.806], [5.089, 1.521, 18.75], [0.995, 6.992, 20.8], [8.119, 4.224, 16.718], [10.02, 3.489, 22.194], [7.579, 5.29, 18.973], [7.361, 8.74, 21.095], [0.676, 8.738, 22.617], [1.257, 4.755, 15.486], [8.667, 1.685, 12.787], [3.787, 6.934, 18.536], [6.986, 8.439, 12.325], [0.817, 4.567, 12.786], [1.193, 6.365, 11.937], [3.872, 6.836, 15.2], [6.668, 2.474, 10.503], [10.341, 9.662, 13.869], [9.636, 0.971, 14.652], [5.803, 3.321, 17.346]]}, "run_times": ["melt and quench of 2 cells with the learned potential PET-MAD, 64 runs (154 atoms): 1,990 to 5,156 s each on 4 vCPUs (AMD EPYC, Intel Xeon).", "r²SCAN relaxation, 127 runs (154 atoms): 94 to 569 s each on 16 vCPUs (AMD EPYC, Intel Xeon).", "HSE06 single point, 4 runs (154 atoms): 332 to 412 s each on 16 vCPUs (AMD EPYC)."]}